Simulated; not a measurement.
{"step": "HCHO* → HCO* + H*", "face": "CoSi₂(110)", "about": "Part of a network of reactions for the thermal atomic layer deposition of CoSi2 on itself. The slab was cut from the crystal at rev-vdW-DF2's lattice (a = 5.349 Å), and is 7.6 Å thick, with its lowest 60% of atoms held and Co and Si outermost. In rev-vdW-DF2 its surface energy is 16% above that of the lowest face that was tried, (111), at chemical potentials midway between those of the film's equilibria with its two neighbouring solids. In rev-vdW-DF2's tests of this slab with Cl, CO and an adatom, a finer k-mesh than the energies' moved an energy of adsorption by up to 0.03 eV (1.8%), a wider cell (where the site was the same) by 0.02 eV (1.3%), and more held layers by 0.03 eV (1.8%), where the percentages are of those energies' mean size.", "method": "Plane-wave PAW DFT in our DFT code. rev-vdW-DF2 made the structures and vibrations, from starts that learned potentials proposed, and r²SCAN+rVV10, optB88-vdW and RPBE are single points on those structures. optB88-vdW is close kin to rev-vdW-DF2, so their agreement shows little, and RPBE has no dispersion, so it binds large fragments too weakly. A star marks what is adsorbed. Each fragment is alone in its cell on a clean face, where a film that grows is crowded and rough. Energies are electronic, with no zero-point energy unless they say so. The slab is Co30Si60, with its lowest 54 atoms held, in a cell of 1.21 nm² by 22.5 Å, with a dipole correction. Its k-mesh is 2×2 shifted for structures and 3×3 shifted for energies, which are extrapolated from a Gaussian smearing of 0.2 eV. Each energy had a search for lower electronic states. rev-vdW-DF2's also tested for a magnet, and the other methods have spin only where it found one. Wavenumbers are with the slab held still, so by the reduced mass the stretch of a bond to one of its atoms is too low, by up to about half where that atom is much the lighter. Reactants and products are each at their lowest found, and apart, from runs that aren't among those timed here. Free molecules and solids were relaxed in rev-vdW-DF2 too, in cells and meshes of their own, and each method has one cutoff for them and the slab. Atoms count as bonded within 1.22 times the sum of their covalent radii plus 0.1 Å, and hollows of different stacking aren't told apart.", "search": "The learned potential PET-MAD began 18 scans and 40 guesses with the bonds half made, and refined the lowest, which it also tried at 24 other places. Another learned potential climbed from 32 copies of the lowest tops. DFT tried 4 of the lowest paths, and a lower one may exist. Moves between sites and conformers are taken to be faster than the step. One calculator jumped between all these structures, which is the likely cause of any warning on its trajectory's energy.", "known_errors": ["Against 15 barriers of small molecules on Ru, Rh, Ir and NiAl, derived from measurements (three are those of functionals that match molecular beams, one of them RPBE), the mean absolute error was 0.41 eV (46% of the mean size) in rev-vdW-DF2, 0.50 (55%) in r²SCAN+rVV10, 0.35 (39%) in optB88-vdW and 0.16 (18%) in RPBE. On average rev-vdW-DF2 put the 7 from the gas 0.56 eV (77%) too low, the 5 splittings on the surface 0.29 eV (31%) too low and the 3 recombinations 0.28 eV (22%) too high. In rev-vdW-DF2, 29 differences between them of over 0.2 eV (0.87 on average) were 58% off, and 86% had the right sign. So rev-vdW-DF2 missed our pass mark (0.2 eV and 25%, with differences under 50% off and 85% right in sign). RPBE met it. Trends between faces are barely tested. No measured case had a halogen, a precursor or a large ligand, or was on Mo or a silicide.", "A random 162 steps were searched again on PET-MAD alone, about three times as hard and from another seed. In rev-vdW-DF2 its top was over 0.1 eV lower (about 14% of a typical barrier) in 24, and that much higher in 11. Only 10 of the lower ones were converged saddles that lead to the products, and those were at most 0.5 eV lower.", "As a test of the program alone, VASP made r²SCAN+rVV10 single points on the same structures for 1099 steps of smaller fragments without spin. Its barriers differed from our DFT code's by a mean 0.004 eV (0.6% of their mean size), and by at most 0.03."], "outcome": "The top is a saddle that was converged on DFT's forces, with a negative curvature along its mode. DFT relaxations from its two sides gave the structures before and after it. Those could stop at 0.05 eV/Å, so either may be a shelf and no true minimum.", "top_above_the_reactants_eV": {"rev-vdW-DF2": 0.88, "r²SCAN+rVV10": 0.88, "optB88-vdW": 0.96, "RPBE": 0.96, "range": "0.08 eV, 9% of their mean size (0.08 eV without RPBE)"}, "top_above_the_free_molecule_eV": {"rev-vdW-DF2": -1.07, "r²SCAN+rVV10": -1.3, "optB88-vdW": -1.06, "RPBE": -0.37, "range": "0.93 eV, 98% of their mean size (0.24 eV without RPBE)", "signs": "agree"}, "reaction_energy_eV": {"rev-vdW-DF2": 0.61, "r²SCAN+rVV10": 0.55, "optB88-vdW": 0.67, "RPBE": 0.67, "range": "0.12 eV, 19% of their mean size (0.12 eV without RPBE)", "signs": "agree"}, "rates": {"about": "By transition-state theory, at kT/h over the highest in free energy of the top and the two sides, with no tunnelling, diffusion or count of equivalent paths. Where two fragments meet, a constant is per site, and is to be multiplied by both coverages. The adsorbate's atoms vibrate harmonically on a rigid slab, with imaginary modes and those under 50 cm⁻¹ raised to that, which understates the entropy of what is loosely bound.", "°C": [200, 300, 400], "forward": {"rev-vdW-DF2_zero_point_change_to_the_top_eV": -0.18, "rev-vdW-DF2_prefactor_over_the_top_at_300_°C_per_s": "6.5e+12", "log10_rate_constant_per_s": {"rev-vdW-DF2": [5.3, 6.7, 7.7], "r²SCAN+rVV10": [5.3, 6.7, 7.6], "optB88-vdW": [4.4, 5.9, 7.0], "RPBE": [4.4, 6.0, 7.0], "range": [0.9, 0.8, 0.7], "range_without_RPBE": [0.9, 0.8, 0.7]}}, "backward": {"rev-vdW-DF2_zero_point_change_to_the_top_eV": -0.06, "rev-vdW-DF2_prefactor_over_the_top_at_300_°C_per_s": "9.3e+12", "log10_rate_constant_per_s": {"rev-vdW-DF2": [10.7, 11.2, 11.5], "r²SCAN+rVV10": [10.0, 10.6, 11.0], "optB88-vdW": [10.4, 10.9, 11.3], "RPBE": [10.5, 10.9, 11.3], "range": [0.7, 0.6, 0.5], "range_without_RPBE": [0.7, 0.6, 0.5]}}, "from_the_gas": {"about": "Of an ideal gas that is trapped at every collision, and then either leaves or takes this step, on 15 sites a nm².", "collisions_per_site_and_s_at_10_Pa": [15000.0, 13000.0, 12000.0], "log10_chance_per_collision": {"rev-vdW-DF2": [0.0, 0.0, 0.0], "r²SCAN+rVV10": [0.0, 0.0, 0.0], "optB88-vdW": [0.0, 0.0, 0.0], "RPBE": [-0.1, -0.5, -0.8], "range": [0.1, 0.5, 0.8], "range_without_RPBE": [0.0, 0.0, 0.0]}}}, "in_rev-vdW-DF2": {"apart": {"HCHO*": "C to 1 Si; O to 1 Si", "HCO*": "C to 1 Si; O to 1 Si", "H*": "H to 1 Co and 1 Si"}, "along_the_path": {"before": {"eV_against_the_top_on_the_structures_mesh": -0.87, "parting_C1–H3_Å": 1.1, "bonded": "C to 1 Si; O to 1 Si"}, "top": {"eV_against_the_top_on_the_structures_mesh": 0.0, "parting_C1–H3_Å": 1.72, "bonded": "C to 1 Si; H to 1 Co; O to 1 Si"}, "after": {"eV_against_the_top_on_the_structures_mesh": -0.26, "parting_C1–H3_Å": 2.73, "bonded": "C to 1 Si; H to 1 Co and 1 Si; O to 1 Si"}}, "at_the_top": {"bonds_to_the_slab_Å": {"C1–Si(s)": [1.86], "H3–Co(s)": [1.63], "O4–Si(s)": [1.78]}, "own_bonds_Å": {"C1–H2": 1.1, "C1–O4": 1.32}, "bader_charge_e": -1.35, "bader_charges_e": {"C1": -0.01, "H2": 0.09, "H3": -0.14, "O4": -1.29}, "work_function_eV": {"clean": 5.09, "with_it": 4.95}, "d_band_centre_of_the_bonded_atoms_when_clean_eV": -1.17, "largest_move_of_a_slab_atom_Å": 0.28, "wavenumbers_cm-1": "644i 99 319 322 431 583 635 814 1147 1257 1324 3012", "structure_Å": "C1 0.00 0.00 1.51; H2 -0.44 -0.15 2.51; H3 -0.15 -1.66 1.10; O4 1.27 0.37 1.52; Si(s) -0.92 0.13 -0.10; Co(s) -1.26 -2.22 0.04; Si(s) 1.94 0.91 -0.03"}}, "notes": ["No barrier was sought between the gas and its adsorbed state."], "run_times": ["a search for a fragment's poses with the learned potential PET-MAD (94 atoms): 211 s on 16 vCPUs (AMD EPYC).", "a search for a step's saddles with the learned potential PET-MAD (94 atoms): 1,717 s on 16 vCPUs (Intel Xeon).", "rev-vdW-DF2 search for a saddle and its ends in our DFT code, with the learned potential PET-MAD choosing the steps, 2 runs (94 atoms): 391 to 1,365 s each on 16 vCPUs (AMD EPYC).", "rev-vdW-DF2 relaxation of a slab in our DFT code (90 atoms): 25 s on 16 vCPUs (AMD EPYC).", "rev-vdW-DF2 single point on a slab in our DFT code, with a search for lower electronic states, 3 runs (90 to 94 atoms): 28 to 940 s each on 16 vCPUs (AMD EPYC, Intel Xeon).", "r²SCAN+rVV10 single point on a slab in our DFT code, with a search for lower electronic states, 2 runs (90 to 94 atoms): 234 to 353 s each on 16 vCPUs (Intel Xeon).", "optB88-vdW single point on a slab in our DFT code, with a search for lower electronic states, 2 runs (90 to 94 atoms): 46 to 49 s each on 16 vCPUs (AMD EPYC, Intel Xeon).", "RPBE single point on a slab in our DFT code, with a search for lower electronic states, 2 runs (90 to 94 atoms): 30 to 50 s each on 16 vCPUs (AMD EPYC, Intel Xeon).", "searches for saddles and their ends with a learned potential, and not DFT (94 atoms): 9 s on one shared H100.", "rev-vdW-DF2 force constants of an adsorbate by finite differences in our DFT code (94 atoms): 340 s on 16 vCPUs (AMD EPYC)."]}